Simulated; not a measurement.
{"material": "amorphous Ti₀.₇Al₀.₃O₁.₈₅ on GaN", "family": "amorphous insulators on GaN and silicon carbide", "design": {"channel": "GaN", "host": "Ti", "guest": "Al", "share": 0.3, "nitrogen": 0}, "what": "one cell of amorphous Ti₀.₇Al₀.₃O₁.₈₅", "formula": "Al12Ti28O74", "method": "Quenched from the melt with the learned potential PET-MAD, which also gave the vibrations, and relaxed with its cell in r²SCAN (our DFT code). The gap with vibrations is from one snapshot, so its difference from the gap at rest is noisy. A gap is at Γ. It passes over one filled level for every 20 anions, and up to as many empty ones that are spread over fewer than ten atoms. The number of empty levels that are passed over is 2 in r²SCAN, 2 in HSE06, and in dielectric-dependent PBE0 2 at rest and 0 in the snapshot. So those four gaps may not all end on the same level. With no empty level passed over in each, and the same filled ones, the gaps would be 3.21, 4.48, 5.43 and 5.09 eV. Our DFT code is version 0.2.0, and VASP is version 6.6.1, in our patched build r10. PET-MAD gives forces in two ways, as the gradient of its energy and by a quicker direct prediction, which needn't agree with it. This cell was quenched with the gradient, and the glasses in the method's own check against measurements with the direct forces. The optical permittivity is from r²SCAN in VASP.", "check_against_measurements": {"summary": "Barriers for holes were compared with 18 photoemission values from three groups, mostly of simple oxides on GaN. A change of insulator within one group's values was 0.63 eV off, against 1.03 eV for predicting no change, but among the metal oxides alone it was hardly better than predicting no change. Barriers for electrons failed the same check (1.6 eV off, no better than no change), and oxynitrides, the interface's own dipole and the other properties are unchecked.", "properties": {"barrier for holes": {"bar": "missed, with an error in a change of 0.63 eV, where 0.5 was allowed and predicting no change gives 1.03", "least_change_taken_as_resolved": "0.65 eV"}}, "failed": {"barrier for electrons": "an error in a change of 1.63 eV, against a bar of 0.50 and 1.60 for predicting no change"}}, "known_limit": "Against 12 measured cases on GaN and SiC, ten of this method's conduction edges were within about 0.8 eV, as often high as low. MgO's was about 3 eV too low, and that of an oxide of Al and Ti 1.5 eV too high. So a change in the barrier for electrons between insulators was no better than predicting none.", "caveats": ["By our own rule, a cell is partly crystallised if its cations' strongest Bragg peak is over half a perfect crystal's. Glassy ones have 0.15 to 0.4 of it, and some lie between.", "The hybrid's gaps of these glasses can miss those of real films by about 2 eV either way. Silica's is 9.9 eV against a measured 8.9 (Afanas'ev and Stesmans, 2000), and MgO's barriers on GaN are 2.3 eV for holes and 0.1 for electrons, against a measured 1.2 and 2.8 (Supardan and colleagues, 2019)."], "quench_ps": 13.8, "partly_crystallised": false, "density_g_cm3": 2.964, "optical_permittivity_zz": 3.735, "gap_ev": {"r2scan": 3.447, "hse06": 4.682, "dielectric_dependent_pbe0": 5.628, "dielectric_dependent_pbe0_with_vibrations": 5.085}, "cations": {"Al": {"anions_around": 4.25, "median_bond_angstrom": 1.785}, "Ti": {"anions_around": 4.893, "median_bond_angstrom": 1.874}}, "largest_force_left_ev_angstrom": 0.055, "structure_from_learned_potential": {"lattice_angstrom": [[11.719, 0.0, 0.0], [0.0, 11.719, 0.0], [0.0, 0.0, 11.719]], "sites_fractional": [["O", 0.5598, 0.9933, 0.5337], ["O", 0.6813, 0.1936, 0.5467], ["O", 0.1559, 0.082, 0.5157], ["O", 0.5069, 0.6246, 0.9639], ["Ti", 0.6968, 0.0459, 0.4849], ["Ti", 0.8175, 0.9764, 0.2196], ["Al", 0.1974, 0.3508, 0.7267], ["Ti", 0.8043, 0.2872, 0.6226], ["O", 0.2148, 0.3624, 0.5778], ["O", 0.0318, 0.2379, 0.3988], ["O", 0.5163, 0.7579, 0.6353], ["Ti", 0.9354, 0.8368, 0.4484], ["O", 0.7159, 0.0119, 0.3393], ["O", 0.8631, 0.6143, 0.121], ["O", 0.9787, 0.2295, 0.8676], ["Ti", 0.8213, 0.9768, 0.732], ["Al", 0.3126, 0.5496, 0.2813], ["O", 0.304, 0.5602, 0.66], ["O", 0.6948, 0.9609, 0.8403], ["Al", 0.3129, 0.181, 0.0672], ["O", 0.9371, 0.9544, 0.3575], ["Ti", 0.4074, 0.9279, 0.001], ["O", 0.3383, 0.896, 0.5129], ["Ti", 0.6015, 0.5397, 0.8882], ["O", 0.2563, 0.5135, 0.4238], ["O", 0.4485, 0.3405, 0.595], ["Ti", 0.062, 0.8902, 0.2428], ["O", 0.4814, 0.5519, 0.5137], ["O", 0.2233, 0.2723, 0.9836], ["O", 0.1489, 0.2093, 0.7065], ["O", 0.8727, 0.3636, 0.264], ["O", 0.2378, 0.2543, 0.3994], ["O", 0.9758, 0.0173, 0.7462], ["Ti", 0.1276, 0.6224, 0.4072], ["O", 0.9368, 0.8664, 0.1508], ["O", 0.9244, 0.6431, 0.8963], ["O", 0.2698, 0.6993, 0.3433], ["O", 0.2844, 0.1974, 0.2099], ["O", 0.7843, 0.1369, 0.7748], ["Ti", 0.0566, 0.8681, 0.7306], ["Ti", 0.1245, 0.2353, 0.5231], ["Ti", 0.0476, 0.2958, 0.0061], ["O", 0.4775, 0.2037, 0.4089], ["Ti", 0.8606, 0.4628, 0.3802], ["O", 0.9483, 0.2251, 0.617], ["O", 0.7975, 0.9709, 0.5771], ["O", 0.6734, 0.2277, 0.9407], ["O", 0.313, 0.0412, 0.0335], ["Ti", 0.5056, 0.7159, 0.0972], ["O", 0.8003, 0.7723, 0.3882], ["Ti", 0.5931, 0.3209, 0.0414], ["Ti", 0.1259, 0.1862, 0.2807], ["Ti", 0.4976, 0.1939, 0.5628], ["O", 0.8712, 0.1163, 0.1966], ["O", 0.629, 0.6779, 0.181], ["O", 0.3836, 0.642, 0.1729], ["O", 0.0545, 0.4402, 0.0193], ["Ti", 0.4862, 0.8517, 0.5172], ["Al", 0.0137, 0.1625, 0.7398], ["O", 0.7882, 0.3538, 0.7602], ["Ti", 0.2641, 0.008, 0.5936], ["Ti", 0.9297, 0.7138, 0.0303], ["O", 0.1801, 0.833, 0.1659], ["Al", 0.8233, 0.2569, 0.8739], ["O", 0.7891, 0.7862, 0.9694], ["O", 0.1911, 0.9413, 0.7143], ["O", 0.6952, 0.6272, 0.5273], ["Ti", 0.3444, 0.38, 0.9526], ["O", 0.8657, 0.8275, 0.7511], ["O", 0.8666, 0.299, 0.0202], ["O", 0.314, 0.8273, 0.9325], ["Ti", 0.5698, 0.6102, 0.6196], ["Al", 0.6878, 0.8937, 0.9788], ["O", 0.4355, 0.2764, 0.0596], ["O", 0.0572, 0.2406, 0.1494], ["Al", 0.1581, 0.5912, 0.6939], ["O", 0.0511, 0.771, 0.3606], ["O", 0.2799, 0.5036, 0.9998], ["O", 0.1191, 0.4681, 0.7658], ["O", 0.5517, 0.8372, 0.9963], ["Ti", 0.6155, 0.1125, 0.8424], ["Al", 0.4831, 0.3546, 0.7483], ["Ti", 0.6796, 0.6833, 0.3841], ["Al", 0.151, 0.5376, 0.0774], ["Al", 0.3036, 0.7703, 0.2178], ["Ti", 0.8267, 0.259, 0.1648], ["O", 0.1116, 0.6315, 0.5544], ["O", 0.6649, 0.4738, 0.0422], ["O", 0.668, 0.2752, 0.1664], ["O", 0.1758, 0.5345, 0.2209], ["Al", 0.8116, 0.7165, 0.8354], ["O", 0.3778, 0.1111, 0.6148], ["O", 0.547, 0.2123, 0.7391], ["Ti", 0.3679, 0.2752, 0.3207], ["O", 0.7235, 0.9684, 0.1016], ["O", 0.6908, 0.6371, 0.8037], ["O", 0.5518, 0.7761, 0.3983], ["O", 0.0138, 0.8474, 0.5843], ["O", 0.0578, 0.8674, 0.9077], ["Al", 0.728, 0.5644, 0.1552], ["O", 0.5119, 0.3928, 0.9049], ["O", 0.1401, 0.72, 0.7736], ["O", 0.3958, 0.4188, 0.2816], ["O", 0.7363, 0.5428, 0.3083], ["Ti", 0.3412, 0.4725, 0.5463], ["O", 0.1, 0.6722, 0.0304], ["O", 0.8177, 0.3967, 0.5151], ["Ti", 0.1669, 0.7699, 0.9239], ["O", 0.507, 0.0457, 0.9214], ["O", 0.5483, 0.4945, 0.7332], ["O", 0.9868, 0.543, 0.3863], ["O", 0.1183, 0.0374, 0.2638], ["O", 0.3345, 0.3524, 0.7953], ["O", 0.4138, 0.8504, 0.1496]]}, "structure_after_r2scan": {"lattice_angstrom": [[11.455, -0.107, -0.234], [-0.107, 11.78, -0.108], [-0.234, -0.108, 11.832]], "sites_fractional": [["O", 0.5548, 0.9813, 0.5287], ["O", 0.6743, 0.1864, 0.546], ["O", 0.1458, 0.0743, 0.514], ["O", 0.5031, 0.6193, 0.9564], ["Ti", 0.6916, 0.0379, 0.483], ["Ti", 0.8144, 0.978, 0.2232], ["Al", 0.1903, 0.3583, 0.7188], ["Ti", 0.7987, 0.2877, 0.614], ["O", 0.2119, 0.3657, 0.5727], ["O", 0.0305, 0.2431, 0.3953], ["O", 0.5204, 0.7585, 0.6424], ["Ti", 0.9422, 0.838, 0.4493], ["O", 0.7096, 0.0023, 0.3384], ["O", 0.8671, 0.6161, 0.1288], ["O", 0.9787, 0.2348, 0.857], ["Ti", 0.817, 0.9736, 0.7337], ["Al", 0.3165, 0.5514, 0.2845], ["O", 0.307, 0.563, 0.6626], ["O", 0.6904, 0.9558, 0.8396], ["Al", 0.3122, 0.1849, 0.0683], ["O", 0.9385, 0.9549, 0.3594], ["Ti", 0.4088, 0.9292, 0.0095], ["O", 0.3298, 0.8833, 0.5151], ["Ti", 0.6023, 0.5362, 0.8894], ["O", 0.2559, 0.5175, 0.4257], ["O", 0.4461, 0.3388, 0.5938], ["Ti", 0.0647, 0.8965, 0.248], ["O", 0.4893, 0.5527, 0.5233], ["O", 0.22, 0.2703, 0.9805], ["O", 0.1449, 0.215, 0.6971], ["O", 0.8739, 0.3767, 0.2554], ["O", 0.2431, 0.2459, 0.4024], ["O", 0.9755, 0.0187, 0.7495], ["Ti", 0.1318, 0.629, 0.408], ["O", 0.937, 0.8663, 0.1529], ["O", 0.9267, 0.6455, 0.9041], ["O", 0.2799, 0.6981, 0.3438], ["O", 0.2773, 0.2175, 0.2048], ["O", 0.7789, 0.1298, 0.7749], ["Ti", 0.0599, 0.8736, 0.7356], ["Ti", 0.1289, 0.2307, 0.5186], ["Ti", 0.0447, 0.2985, 0.9989], ["O", 0.4809, 0.202, 0.4057], ["Ti", 0.8599, 0.4644, 0.3786], ["O", 0.9359, 0.216, 0.6106], ["O", 0.7936, 0.9678, 0.5783], ["O", 0.6708, 0.2244, 0.9334], ["O", 0.3178, 0.0431, 0.0479], ["Ti", 0.5029, 0.714, 0.0894], ["O", 0.8029, 0.7673, 0.3984], ["Ti", 0.5995, 0.3174, 0.0395], ["Ti", 0.1219, 0.1957, 0.2766], ["Ti", 0.4948, 0.1944, 0.5607], ["O", 0.8718, 0.1182, 0.2119], ["O", 0.6317, 0.6798, 0.1662], ["O", 0.3829, 0.6419, 0.1711], ["O", 0.0531, 0.4424, 0.0095], ["Ti", 0.4806, 0.8389, 0.519], ["Al", 0.0102, 0.1629, 0.7325], ["O", 0.782, 0.3488, 0.753], ["Ti", 0.2582, 0.9998, 0.5897], ["Ti", 0.9306, 0.7158, 0.0398], ["O", 0.1863, 0.8406, 0.1808], ["Al", 0.8191, 0.2542, 0.8654], ["O", 0.7903, 0.7867, 0.9704], ["O", 0.1971, 0.9489, 0.7205], ["O", 0.7071, 0.6278, 0.5455], ["Ti", 0.3444, 0.3784, 0.949], ["O", 0.867, 0.8261, 0.7533], ["O", 0.8666, 0.293, 0.0114], ["O", 0.3127, 0.823, 0.9428], ["Ti", 0.5799, 0.6136, 0.6357], ["Al", 0.6876, 0.8929, 0.9769], ["O", 0.4377, 0.2788, 0.0581], ["O", 0.042, 0.2496, 0.1465], ["Al", 0.1587, 0.597, 0.6896], ["O", 0.0589, 0.7772, 0.3633], ["O", 0.2813, 0.5011, 0.9964], ["O", 0.1116, 0.4747, 0.7531], ["O", 0.549, 0.8359, 0.9931], ["Ti", 0.6091, 0.1065, 0.8388], ["Al", 0.48, 0.3506, 0.748], ["Ti", 0.6798, 0.6754, 0.4037], ["Al", 0.1546, 0.5374, 0.0756], ["Al", 0.3125, 0.7711, 0.2216], ["Ti", 0.8466, 0.2587, 0.1609], ["O", 0.1167, 0.6436, 0.5525], ["O", 0.6678, 0.4725, 0.0442], ["O", 0.6819, 0.2687, 0.1581], ["O", 0.1791, 0.5259, 0.2176], ["Al", 0.814, 0.7179, 0.8376], ["O", 0.373, 0.1071, 0.6029], ["O", 0.5397, 0.2084, 0.7366], ["Ti", 0.3712, 0.2798, 0.3235], ["O", 0.724, 0.9728, 0.098], ["O", 0.689, 0.6361, 0.8004], ["O", 0.5486, 0.7637, 0.4023], ["O", 0.0178, 0.853, 0.5878], ["O", 0.0629, 0.8698, 0.9091], ["Al", 0.7287, 0.5657, 0.159], ["O", 0.514, 0.3883, 0.9028], ["O", 0.1385, 0.723, 0.7719], ["O", 0.4039, 0.4245, 0.2968], ["O", 0.7298, 0.5456, 0.3118], ["Ti", 0.3443, 0.4771, 0.5484], ["O", 0.1056, 0.6751, 0.0397], ["O", 0.8157, 0.3942, 0.5068], ["Ti", 0.1639, 0.7641, 0.9247], ["O", 0.502, 0.0436, 0.9205], ["O", 0.545, 0.4909, 0.7367], ["O", 0.987, 0.5493, 0.3866], ["O", 0.1169, 0.0483, 0.2601], ["O", 0.3294, 0.3535, 0.7925], ["O", 0.4229, 0.8506, 0.1537]]}, "run_times": ["r²SCAN and HSE06 on the channel's crystal in our DFT code (4 atoms): 11 s on 16 vCPUs (Intel Xeon).", "melt and quench of the insulator on the channel with PET-MAD, 10 runs (291 atoms): 1,076 to 4,175 s each on 16 vCPUs (AMD EPYC, Intel Xeon).", "r²SCAN relaxation of the stack in our DFT code, 10 runs (381 atoms): 341 to 623 s each on 16 vCPUs (AMD EPYC, Intel Xeon).", "melt, quench and vibrations of the glass with PET-MAD, on its energy's gradient, 6 runs (114 atoms): 4,438 to 4,756 s each on 4 vCPUs (AMD EPYC).", "r²SCAN relaxation of the glass in our DFT code, 6 runs (114 atoms): 216 to 550 s each on 16 vCPUs (AMD EPYC, Intel Xeon).", "levels of the glass in our DFT code, once with HSE06 and twice with dielectric-dependent PBE0, 6 runs (114 atoms): 362 to 529 s each on 16 vCPUs (AMD EPYC, Intel Xeon)."]}